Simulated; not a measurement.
{"formula": "Mg8PdSi2", "space_group": "C2/m", "property": "plasma frequency and Fermi velocity", "method": {"name": "r²SCAN", "program": "The DFT code and BoltzTraP2 26.3.1", "known_error": "In our tests on 28 metals, its plasma frequencies missed the measured ones by 13% in the median and were mostly too high, most of all in the magnets Fe and FeSn, at 1.7 and 2.6 times the measured."}, "notes": ["BoltzTraP2 interpolated the bands from 783 irreducible k-points. The sums over the Fermi surface are at 300 K, without spin–orbit coupling. The plasma frequency is Drude's, unscreened. All electrons are taken to have one mean free path λ, which isn't calculated. Correlations that make electrons heavier are left out."], "structure": {"cell": {"a": 15.999, "b": 4.392, "c": 6.58, "beta": 112.13}, "sites": [["Mg", "4i", 0.0916, 0, 0.4448], ["Mg", "4i", 0.1639, 0, 0.9455], ["Mg", "4i", 0.3091, 0, 0.7138], ["Mg", "4i", 0.4707, 0, 0.2008], ["Pd", "2a", 0, 0, 0], ["Si", "4i", 0.3184, 0, 0.3127]], "relaxed_in": "r²SCAN", "starting_structure": "a calculated one from the Alexandria database"}, "values": {"plasma_frequency_eV": 3.6, "rms_fermi_velocity_1e5_m_per_s": 6.71, "resistivity_times_mean_free_path_1e-16_ohm_m2": 26.5, "lowest_plasma_frequency_eV": 3.1, "highest_plasma_frequency_eV": 3.91, "resistivity_times_mean_free_path_along_best_axis_1e-16_ohm_m2": 23.3, "resistivity_times_mean_free_path_along_worst_axis_1e-16_ohm_m2": 34.6}, "ground_state": {"method": "r²SCAN", "program": "dft", "energy_above_hull_meV_per_atom": 93, "magnetic_order": "none"}, "notes_on_the_results": {"notes": ["The plasma frequency is 3.91 eV along b, 3.75 at 8° from a and 3.10 at 8° from the normal to the ab plane, with a root mean square of 3.60. On their own k-mesh, these sums have 0.22 states per eV and atom at the Fermi level.", "The resistivity times λ is 23.3 × 10⁻¹⁶ Ω m² along b, 24.3 along a and 34.6 normal to the ab plane, with a harmonic mean of 26.5."]}, "run_times": {"this_property": ["r²SCAN single point with band energies, 5 runs (11 atoms, 243 k-points): from 7 s (bands at 109 k-points) to 18 s (bands at 320 k-points) on 16 vCPUs (AMD EPYC), summing to 65 s.", "BoltzTraP2, band interpolation and Boltzmann transport, 3 runs (11 atoms, 6 bands): from 5 s (109 irreducible k-points) to 8 s (783 irreducible k-points) on 4 vCPUs (AMD EPYC), summing to 19 s.", "Together these used 19 vCPU-minutes."]}}